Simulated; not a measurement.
{"formula": "C2H6Cd3I6N2O2", "space_group": "Pnnm", "property": "orbital make-up of the electronic states", "method": {"name": "r²SCAN+rVV10, with Löwdin's projections of the states", "program": "our DFT code", "known_error": "In our tests on 61 crystals, our DFT code and VASP agreed within 0.05 eV on a centre and 1 point on a share nine times in ten, but another choice of orbitals often changes a share by 10 to 60% of itself, and typically moves a centre by 0.1 eV, or by 0.3 for an early metal's d and 0.7 for a metal's p."}, "notes": ["Our DFT code projects the states on free atoms' orbitals, made orthogonal by Löwdin's method, and our own script averages over energy, so counts and shares are approximate.", "A shell's centre is the mean energy of the middle 80% of its filled states, over all its element's atoms, and its marks are the means around their 10% and 90% points. Its count includes its share of the bonds, so a formally empty shell has one too.", "In our tests against measurement (in arXiv:1505.05245 and arXiv:2007.11150), r²SCAN put the d states of Zn and Cd 1.6 to 3.2 eV too high.", "Energies are from the valence-band top, and states are counted down to −12 eV, or −17 for Cd 4d. A shell may have gaps between its marks, so its centre is a mean and needn't be a level. Weight in a distant band can pull a mark far out, and the centre too.", "The shares of the highest filled and the lowest empty state are means over any states that are degenerate with them. Those within 0.3 eV can differ, since a flatter band nearby can outweigh that state.", "These states are calculated without spin–orbit coupling, which would split I 5p.", "The remaining notes are on the crystal's structure and ground state.", "The gap in r²SCAN+rVV10 is typically 20 to 30% too narrow, by our tests.", "With spin–orbit coupling a gap in r²SCAN+rVV10 is usually too narrow, so it needn't be nearer the real one than the gap without."], "caution": "Some of these results are doubtful; see the notes after them.", "structure": {"cell": {"a": 13.899, "b": 15.538, "c": 4.215}, "sites": [["Cd", "2a", 0, 0, 0], ["Cd", "4g", 0.2627, 0.3903, 0], ["C", "4g", 0.0355, 0.3703, 0], ["O", "4g", 0.1006, 0.4259, 0], ["N", "4g", 0.0568, 0.6105, 0], ["H", "4g", 0.053, 0.3014, 0], ["H", "4g", 0.0783, 0.5476, 0], ["H", "4g", 0.1071, 0.6578, 0], ["I", "4g", 0.2146, 0.0281, 0], ["I", "4g", 0.2668, 0.7631, 0], ["I", "4g", 0.4768, 0.3652, 0]], "relaxed_in": "r²SCAN+rVV10", "starting_structure": "a calculated one from the Materials Project"}, "values": {"filled_shells": {"Cd 4d": {"electrons_per_atom": 10.0, "centre_eV": -7.74, "lower_mark_eV": -8.0, "upper_mark_eV": -7.4}, "C 2p": {"electrons_per_atom": 2.1, "centre_eV": -6.79, "lower_mark_eV": -9.9, "upper_mark_eV": -5.0}, "O 2p": {"electrons_per_atom": 4.8, "centre_eV": -4.18, "lower_mark_eV": -8.3, "upper_mark_eV": -1.6}, "N 2p": {"electrons_per_atom": 4.1, "centre_eV": -6.3, "lower_mark_eV": -10.7, "upper_mark_eV": -1.8}, "H 1s": {"electrons_per_atom": 0.6, "centre_eV": -7.86, "lower_mark_eV": -11.1, "upper_mark_eV": -3.0}, "I 5p": {"electrons_per_atom": 5.6, "centre_eV": -1.5, "lower_mark_eV": -3.3, "upper_mark_eV": -0.4}}, "shares_within_0.3_eV_of_the_valence_band_top_percent": {"I 5p": 96, "Cd 4d": 2, "the rest": 1}, "shares_within_0.3_eV_of_the_conduction_band_bottom_percent": {"I 5p": 32, "C 2p": 1, "H 1s": 1, "O 2p": 1, "the rest": 65}, "shares_of_the_highest_filled_state_percent": {"I 5p": 97, "Cd 4d": 3}, "shares_of_the_lowest_empty_state_percent": {"I 5p": 31, "C 2p": 3, "O 2p": 1, "H 1s": 1, "N 2p": 1, "the rest": 63}}, "ground_state": {"method": "r²SCAN+rVV10", "program": "our DFT code", "energy_above_hull_meV_per_atom": 62, "magnetic_order": "none"}, "notes_on_the_results": {"notes": ["What a shell has below the lowest energy that is counted, as in the 2s bands of N, O and F, is left out, so its count can be short. That limit may run through a band here, so the marks and centres of N 2p and H 1s may depend on it.", "The rest of the states lies in shells that aren't named, such as most elements' outer s, or in no orbital, as between the atoms. At the conduction-band bottom it is so large that the named shells are a poor description. Most metals' empty p shells aren't projected on, so their neighbours' counts and shares take in part of that weight.", "The remaining notes are on the crystal's structure and ground state.", "The crystal's relaxation began in space group Pnn2 with 42 atoms in the primitive cell, and ended within 0.03 Å of the higher symmetry of space group Pnnm.", "The ground state's band edges weren't searched for again with spin–orbit coupling, so its gap with that may be too wide."]}, "run_times": {"this_property": ["Our DFT code, r²SCAN+rVV10 single point with density of states (42 atoms, 54 k-points, 208-point k-mesh for the density of states): 5.4 min on 16 vCPUs (AMD EPYC)."]}}